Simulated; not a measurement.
{"formula": "Mg4Co5Te3O18", "space_group": "C2/c", "property": "band gap", "method": {"name": "HSE06, without phonons or spin–orbit coupling, but for the values that name the coupling", "program": "dft", "known_error": "In our tests on 44 magnetic insulators of 3d metals, HSE06 missed the measured gap, mostly an edge of absorption, by 0.7 eV on average, and was usually too wide."}, "notes": ["Excitations within a partly filled d shell can absorb light far below this gap.", "That is with the moments along c, and is only an estimate, since a magnet's band edges may be other states in the two methods.", "Coordinates of k are in the reciprocal axes of the conventional cell.", "The remaining notes are on the crystal's structure and ground state.", "r²SCAN+U can choose the wrong magnetic order, or give one to a crystal that really has none."], "caution": "The crystal's structure or ground state is in some doubt; see the notes after the results.", "values": {"band_gap_eV": 3.17, "gap_type": "direct", "valence_top_at": "Γ", "conduction_bottom_at": "Γ", "least_direct_gap_eV": 3.17, "band_gap_with_spin_orbit_eV": 3.17, "sizes_of_the_largest_moments_within_atomic_spheres_μB": {"Co": 2.61}}, "structure": {"cell": {"a": 14.845, "b": 8.835, "c": 10.37, "beta": 94.3}, "sites": [["Mg", "8f", 0.0242, 0.3456, 0.0419], ["Mg", "8f", 0.2041, 0.137, 0.9268], ["Co", "4e", 0, 0.8122, 0.25], ["Co", "8f", 0.1399, 0.1489, 0.2676], ["Co", "8f", 0.1649, 0.2873, 0.5555], ["Te", "4a", 0, 0, 0], ["Te", "8f", 0.1618, 0.4957, 0.8021], ["O", "8f", 0.0703, 0.0123, 0.6616], ["O", "8f", 0.0735, 0.1623, 0.9388], ["O", "8f", 0.0716, 0.1641, 0.4345], ["O", "8f", 0.0772, 0.492, 0.433], ["O", "8f", 0.0953, 0.342, 0.703], ["O", "8f", 0.1058, 0.3477, 0.1963], ["O", "8f", 0.2258, 0.3406, 0.3919], ["O", "8f", 0.2352, 0.3494, 0.8988], ["O", "8f", 0.2487, 0.0272, 0.327]], "relaxed_in": "r²SCAN+U (U = 2.3 eV on Co)", "starting_structure": "a calculated one from the Materials Project"}, "ground_state": {"method": "r²SCAN+U", "program": "dft", "energy_above_hull_meV_per_atom": 16, "band_gap_eV": 2.34, "band_gap_with_spin_orbit_eV": 2.34, "magnetic_order": "antiferromagnetic", "kind_of_order_is_decided_in_this_method": false}, "notes_on_the_results": {"notes": ["The valence bands are as high at the zone-boundary point k = (0.5, 0.5, 0), to within 0.01 eV.", "Spin–orbit coupling doesn't change the gap in r²SCAN+U on this structure, and so is taken not to change HSE06's.", "The remaining notes are on the crystal's structure and ground state.", "The magnetic order is undecided, since the lowest states are too close to rank with confidence.", "The gap depends on the order: in r²SCAN+U and on the same k-points, another state, with a net moment of 3.0 μB per formula unit, has a gap that is 0.07 eV narrower."]}, "run_times": {"this_property": ["HSE06 single point with band energies (60 atoms, 9 k-points, bands at 5 k-points, spin-polarised): 5.5 min on 32 vCPUs (Intel Xeon)."]}}